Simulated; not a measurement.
{"formula": "CaLa2Cu", "space_group": "P4/mmm", "property": "plasma frequency and Fermi velocity", "method": {"name": "r²SCAN", "program": "The DFT code and BoltzTraP2 26.3.1", "known_error": "In our tests on 28 metals, its plasma frequencies missed the measured ones by 13% in the median and were mostly too high, most of all in the magnets Fe and FeSn, at 1.7 and 2.6 times the measured."}, "notes": ["BoltzTraP2 interpolated the bands from 360 irreducible k-points. The sums over the Fermi surface are at 300 K, without spin–orbit coupling. The plasma frequency is Drude's, unscreened. All electrons are taken to have one mean free path λ, which isn't calculated. Correlations that make electrons heavier are left out."], "values": {"plasma_frequency_eV": 3.1, "rms_fermi_velocity_1e5_m_per_s": 3.64, "resistivity_times_mean_free_path_1e-16_ohm_m2": 20.5, "lowest_plasma_frequency_eV": 2.56, "highest_plasma_frequency_eV": 3.33, "resistivity_times_mean_free_path_along_best_axis_1e-16_ohm_m2": 18.4, "resistivity_times_mean_free_path_along_worst_axis_1e-16_ohm_m2": 26.5}, "structure": {"cell": {"a": 3.759, "c": 9.371}, "sites": [["Ca", "1a", 0, 0, 0], ["La", "2h", 0.5, 0.5, 0.3301], ["Cu", "1b", 0, 0, 0.5]], "relaxed_in": "r²SCAN", "starting_structure": "a calculated one from the Alexandria database"}, "ground_state": {"method": "r²SCAN", "program": "dft", "energy_above_hull_meV_per_atom": 53, "magnetic_order": "none"}, "notes_on_the_results": {"notes": ["The plasma frequency is 3.33 eV in the ab plane and 2.56 along c, with a root mean square of 3.10. On their own k-mesh, these sums have 0.92 states per eV and atom at the Fermi level.", "The resistivity times λ is 18.4 × 10⁻¹⁶ Ω m² in the ab plane and 26.5 along c, with a harmonic mean of 20.5."]}, "run_times": {"this_property": ["r²SCAN single point with band energies, 5 runs (4 atoms, 384 k-points): from 11 s (bands at 72 k-points) to 34 s (bands at 320 k-points) on 4 vCPUs, summing to 1.7 min.", "BoltzTraP2, band interpolation and Boltzmann transport, 3 runs (4 atoms): from 2 s (4 bands, 72 irreducible k-points) to 3 s (4 bands, 360 irreducible k-points) on 4 vCPUs, summing to 8 s.", "Together these used 7.2 vCPU-minutes."]}}